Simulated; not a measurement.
{"formula": "InAl3Sb4", "space_group": "P-43m", "property": "core-level binding energy in X-ray photoemission", "of": {"line": "Al 2p3/2"}, "method": {"name": "HSE06 without the valence electrons' spin–orbit coupling, with a core electron taken out of one atom in a supercell of 32 atoms, and the valence electrons relaxed (ΔSCF)", "program": "dft", "known_error": "In our tests without moments, this calculation in HSE06 missed 25 measured lines of B to Ti by 0.45 eV on average, mostly on the low side."}, "notes": ["The hole leaves the supercell charged. The DFT code adds 0.19 eV for its periodic images, with the electrons' permittivity of 11.0 that it gives in r²SCAN.", "Counted from the valence band's top, an energy tells as much of that top as of the atom's charge, and a spectrum that is counted from the Fermi level would lie higher.", "If the valence band's top is mainly of the p states of Sb, spin–orbit coupling would raise it, and the energy with it, by tenths of an eV.", "The energies are the calculation's own, with no measured line to set their scale. In the supercell, the DFT code's search for a lower state of the electrons was off. Satellites, vibrations and surfaces are left out.", "The remaining notes are on the crystal's structure and ground state.", "Without spin–orbit coupling, a narrow gap in r²SCAN+rVV10 of a compound of Sb, Te, Hg or Tl can be too wide as well as too narrow.", "With spin–orbit coupling a gap in r²SCAN+rVV10 is usually too narrow, so it needn't be nearer the real one than the gap without."], "values": {"binding_energy_from_the_valence_band_top_eV": 73.02, "counted_from": "the valence band's top"}, "structure": {"cell": {"a": 6.245}, "sites": [["In", "1a", 0, 0, 0], ["Al", "3c", 0, 0.5, 0.5], ["Sb", "4e", 0.2582, 0.2582, 0.2582]], "relaxed_in": "r²SCAN+rVV10", "starting_structure": "an ordered model of a disordered alloy, made by putting other elements into a structure from the Materials Project or the Crystallography Open Database and relaxing it with the learned potential PET-OMat"}, "ground_state": {"method": "r²SCAN+rVV10", "program": "dft", "energy_above_hull_meV_per_atom": 6, "magnetic_order": "none"}, "notes_on_the_results": {"notes": ["The same calculation in plain r²SCAN gives 74.68 eV. Part of that difference is the core's own, and alike in all of the element's crystals."]}, "run_times": {"this_property": ["HSE06 single point (8 atoms, 32 k-points): 12 s on 16 vCPUs (AMD EPYC).", "r²SCAN DFPT permittivity and Born charges with their ground state (8 atoms, 128 k-points, 128-point k-mesh for the density and further k-points of its own for the field's response): 10 s on 16 vCPUs (AMD EPYC).", "pydefect, image-charge correction: 2 s on 4 vCPUs (Intel Xeon).", "HSE06 ΔSCF core-level binding energy from a ground state and a spin-polarised core-hole run (32 atoms, 2×2×2 k-mesh): 4.7 min on 32 vCPUs (AMD EPYC).", "r²SCAN+rVV10 single point (8 atoms, 32 k-points): 6 s on 4 vCPUs (AMD EPYC).", "r²SCAN single point (8 atoms, 32 k-points): 6 s on 4 vCPUs (AMD EPYC).", "r²SCAN ΔSCF core-level binding energy from a ground state and a spin-polarised core-hole run (32 atoms, 2×2×2 k-mesh): 35 s on 16 vCPUs (AMD EPYC).", "Together these used 2.8 vCPU-hours."]}}